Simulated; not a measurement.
{"formula": "C30H26F8S2", "space_group": "P-1", "property": "relaxed structure and formation energy", "method": {"name": "r²SCAN+rVV10", "program": "dft", "known_error": "On molecular and organic crystals with hydrogen in our tests, none with a Hubbard U, it put 14 formation energies 0.1 eV per atom below their measured enthalpies, and made volumes 5% too small, on average. Its competing phases and elements may have used any of our builds. Put on one zero, their energies agreed within 0.13 meV per atom in nine of ten, but about one magnetic run in fifty ended in another state."}, "notes": ["The hull is built from a list of measured and predicted phases of these elements, in the same method. Most of those were relaxed by a learned potential and then loosely by DFT, which in a few left the potential's cell as it was.", "The formation energy leaves out zero-point energy, which matters with so much hydrogen.", "The cohesive energy is relative to free atoms, and not to free molecules.", "An organic compound can lie far above the hull and still keep, since its bonds change only over high barriers.", "The groups are judged by their atoms' distances, and leave out bonds to metals.", "A label such as C1 counts that element's sites, in the structure's order.", "The formation energy is relative to graphite, H₂ molecules, orthorhombic S₈ and F₂ molecules.", "Our list of phases has no other structure of this formula, so none was compared.", "In a crystal of molecules, the gap in r²SCAN+rVV10 was typically 35 to 45% narrower than by G₀W₀ in our tests."], "structure": {"cell": {"a": 4.474, "b": 10.56, "c": 13.335, "alpha": 98.66, "beta": 93.62, "gamma": 100.28}, "sites": [["C", "2i", 0.0128, 0.1274, 0.4977], ["C", "2i", 0.2009, 0.9586, 0.5728], ["C", "2i", 0.2156, 0.0925, 0.5708], ["C", "2i", 0.2315, 0.905, 0.7492], ["C", "2i", 0.2396, 0.8458, 0.9256], ["C", "2i", 0.2054, 0.6451, 0.2471], ["C", "2i", 0.2847, 0.535, 0.2788], ["C", "2i", 0.3356, 0.3238, 0.6005], ["C", "2i", 0.3792, 0.9026, 0.6484], ["C", "2i", 0.3556, 0.7695, 0.2904], ["C", "2i", 0.402, 0.7928, 0.0097], ["C", "2i", 0.4078, 0.8527, 0.8301], ["C", "2i", 0.407, 0.2091, 0.6315], ["C", "2i", 0.405, 0.6477, 0.9843], ["C", "2i", 0.482, 0.4482, 0.6449], ["H", "2i", -0.0002, 0.8469, 0.734], ["H", "2i", 0.0124, 0.7848, 0.9048], ["H", "2i", 0.2022, 0.9437, 0.9554], ["H", "2i", 0.2072, 1.005, 0.7785], ["H", "2i", 0.1727, 0.5909, 0.9689], ["H", "2i", 0.2879, 0.811, 0.0791], ["H", "2i", 0.3885, 0.8014, 0.6172], ["H", "2i", 0.3669, 0.0844, 0.1498], ["H", "2i", 0.3634, 0.1525, 0.973], ["H", "2i", 0.4478, 0.7559, 0.7982], ["H", "2i", 0.3851, 0.0466, 0.3392], ["H", "2i", 0.474, 0.3752, 0.0828], ["H", "2i", 0.4823, 0.3865, 0.9528], ["S", "2i", 0.0551, 0.2957, 0.5009], ["F", "2i", -0.0255, 0.6304, 0.1754], ["F", "2i", 0.1337, 0.4167, 0.2369], ["F", "2i", 0.2488, 0.8659, 0.2542], ["F", "2i", 0.3972, 0.5521, 0.6134]], "relaxed_in": "r²SCAN+rVV10", "before_relaxation": {"source": "a measured one from the Crystallography Open Database", "space_group": "P-1", "cell": {"a": 4.597, "b": 10.644, "c": 13.533, "alpha": 99.64, "beta": 93.25, "gamma": 98.48}, "sites": [["C", "2i", 0.0144, 0.1265, 0.497], ["C", "2i", 0.1954, 0.9581, 0.5718], ["C", "2i", 0.2095, 0.0906, 0.5686], ["C", "2i", 0.2202, 0.9035, 0.7455], ["C", "2i", 0.2212, 0.8434, 0.9185], ["C", "2i", 0.2272, 0.6507, 0.2542], ["C", "2i", 0.3021, 0.5418, 0.287], ["C", "2i", 0.3316, 0.3194, 0.5957], ["C", "2i", 0.3676, 0.9008, 0.6461], ["C", "2i", 0.3737, 0.7733, 0.2953], ["C", "2i", 0.3828, 0.7961, 0.0033], ["C", "2i", 0.3879, 0.8484, 0.8244], ["C", "2i", 0.3985, 0.2068, 0.6278], ["C", "2i", 0.4125, 0.6542, 0.9804], ["C", "2i", 0.4739, 0.4425, 0.6381], ["H", "2i", 0.0183, 0.8536, 0.7313], ["H", "2i", 0.0295, 0.786, 0.8992], ["H", "2i", 0.1791, 0.931, 0.9443], ["H", "2i", 0.2022, 0.9939, 0.7734], ["H", "2i", 0.2159, 0.6018, 0.9662], ["H", "2i", 0.2759, 0.8115, 0.0646], ["H", "2i", 0.382, 0.8104, 0.6168], ["H", "2i", 0.4161, 0.0976, 0.1567], ["H", "2i", 0.4175, 0.1521, 0.9819], ["H", "2i", 0.4194, 0.7602, 0.7953], ["H", "2i", 0.4297, 0.0501, 0.3404], ["H", "2i", 0.4741, 0.3615, 0.0784], ["H", "2i", 0.4851, 0.3693, 0.9616], ["S", "2i", 0.0557, 0.2932, 0.4988], ["F", "2i", 0.0047, 0.6361, 0.1824], ["F", "2i", 0.1539, 0.4244, 0.2466], ["F", "2i", 0.277, 0.869, 0.2563], ["F", "2i", 0.3947, 0.5462, 0.6056]]}}, "values": {"formation_energy_eV_per_atom": -0.298, "energy_above_hull_meV_per_atom": 197, "cohesive_energy_eV_per_atom": 4.92, "band_gap_eV": 2.25, "gap_is_direct": false, "least_direct_gap_eV": 2.57, "density_g_per_cm3": 1.64, "volume_Å3_per_atom": 9.25, "magnetic_order": "none", "covalent_groups_of_non_metals_per_formula_unit": {"C30H26F8S2": 1}, "dimensions_of_bonding": 0, "is_polar": false, "nearest_neighbours_Å": {"C–H": 1.08, "C–F": 1.33, "C–C": 1.38, "C–S": 1.72}, "neighbours": {"C1 and C8": "2 C at 1.38 to 1.42 Å (123 to 126° apart) and 1 S at 1.72 to 1.75 Å", "C2, C3 and C13": "3 C at 1.39 to 1.50 Å", "C4, C5, C9, C11 and C12": "2 H at 1.08 to 1.10 Å (105 to 107° apart) and 2 C at 1.50 to 1.53 Å (C–C–C 111 to 115°)", "C6, C7, C10 and C15": "1 F at 1.33 to 1.34 Å and 2 C at 1.38 to 1.40 Å", "C14": "3 H at 1.09 Å and 1 C at 1.52 Å", "H1, H2, H3, H4, H5, H6, H7, H8, H9, H10, H11, H12 and H13": "1 C at 1.08 to 1.10 Å", "S": "2 C at 1.72 and 1.75 Å (91° apart)", "F1, F2, F3 and F4": "1 C at 1.33 to 1.34 Å"}, "lowest_mixture_of_other_formulas": [{"formula": "C", "share_of_atoms": 0.386}, {"formula": "CH4", "space_group": "I-43m", "share_of_atoms": 0.341, "formation_energy_eV_per_atom": -0.258, "structure_is_from": "the Materials Project"}, {"formula": "HF", "space_group": "Cmc2_1", "share_of_atoms": 0.242, "formation_energy_eV_per_atom": -1.678, "structure_is_from": "our own calculations"}, {"formula": "S", "share_of_atoms": 0.03}], "energy_above_that_mixture_meV_per_atom": 197}, "measured": ["Measured at 90 K: a = 4.597 Å, b = 10.644 Å, c = 13.533 Å, α = 99.64°, β = 93.25° and γ = 98.48° (Wang et al., Organic letters, 2008; COD 1504621). The relaxed volume is 5.2% smaller. In the measured cell, the relaxed fractional coordinates put every atom but H within 0.17 Å of its measured place, and every H within 0.28 Å. A measured place of H is often rough, above all where it was found with X-rays, which hardly see H and put it too near the atom that it is bonded to."], "notes_on_the_results": {"notes": ["DFT reaches this structure both by itself and after a learned potential has taken the relaxation's first steps. No distortion of lower symmetry was looked for, except any that an order of spins or orbitals brings, so the crystal may be unstable against one.", "Its volume ends 5% smaller than in the measured structure from which it began. The calculation leaves out thermal and zero-point expansion.", "The strongest bonds, judged by their lengths, form separate C₃₀H₂₆S₂F₈ groups, and the shortest contact between those is H–H at 2.17 Å. Between atoms other than H it is F–F at 3.23 Å.", "No moments survive from a start with parallel spins.", "The band gap is indirect, from the zone-boundary point k = (0.5, 0, −0.5) to Γ. The least direct gap lies at Γ. Here k is in the reciprocal axes of the conventional cell."]}, "run_times": {"relaxation_and_ground_state": ["The learned potential PET-MAD, first guess at the structure, which DFT may not use (66 atoms): 57 s on 4 vCPUs (AMD EPYC).", "r²SCAN+rVV10 single point, 2 runs (66 atoms, 16 k-points, spin-polarised): 13 to 17 s each on 16 vCPUs (AMD EPYC).", "r²SCAN+rVV10 relaxation, 3 runs (66 atoms): from 16 s (12 k-points, 10 steps) to 40 s (16 k-points, 13 steps) on 16 vCPUs (AMD EPYC), summing to 83 s.", "r²SCAN+rVV10 single point with band energies, 3 runs (66 atoms, 20 k-points): from 15 s (bands at 29 k-points) to 29 s (bands at 15 k-points) on 16 vCPUs, summing to 69 s.", "Together these used 52 vCPU-minutes."]}}